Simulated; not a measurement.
{"formula": "NiPtTaO6", "space_group": "P4_2nm", "property": "orbital make-up of the electronic states", "method": {"name": "r²SCAN+U (U = 2.4 eV on Ni), with Löwdin's projections of the states", "program": "our DFT code", "known_error": "In our tests on eleven compounds of Cr to Ni, VASP's U, which acts on other orbitals than our DFT code's, gave the d states 1 to 9 points more of the valence edge, in one made the lowest empty state another band's, and moved the d states' centre up by up to 0.4 eV and the anion's p down by up to 0.6 in the five where those were compared, while another choice of orbitals often changes a share by 10 to 60% of itself."}, "notes": ["Our DFT code projects the states on free atoms' orbitals, made orthogonal by Löwdin's method, and our own script averages over energy, so counts and shares are approximate.", "A shell's centre is the mean energy of the middle 80% of its filled states, over all its element's atoms, and its marks are the means around their 10% and 90% points. Its count includes its share of the bonds, so a formally empty shell has one too.", "What a shell has below the lowest energy that is counted, as in the 2s bands of N, O and F, is left out, so its count can be short.", "Energies are from the Fermi level, and states are counted down to −12 eV. A shell may have gaps between its marks, so its centre is a mean and needn't be a level. Weight in a distant band can pull a mark far out, and the centre too.", "The U lowers the filled states of the shell that it acts on and raises the empty ones, so these figures depend on its size.", "Densities of states are of both spins, and are converged to about 5%, except beside narrow peaks and in dips. Those at the Fermi level are averaged over about 0.1 eV, so beside a steep edge they take in its tail.", "The rest of the states lies in shells that aren't named, such as most elements' outer s, or in no orbital, as between the atoms. Most metals' empty p shells aren't projected on, so their neighbours' counts and shares take in part of that weight.", "These states are calculated without spin–orbit coupling, which would split Pt 5d and Ta 5d.", "The remaining notes are on the crystal's structure and ground state.", "r²SCAN+U can choose the wrong magnetic order, or give one to a crystal that really has none."], "caution": "The crystal's structure or ground state is in some doubt; see the notes after the results.", "values": {"filled_shells": {"Ni 3d": {"electrons_per_atom": 8.1, "centre_eV": -2.89, "lower_mark_eV": -5.6, "upper_mark_eV": -1.1}, "Pt 5d": {"electrons_per_atom": 7.3, "centre_eV": -4.38, "lower_mark_eV": -7.1, "upper_mark_eV": -0.6}, "Ta 5d": {"electrons_per_atom": 2.3, "centre_eV": -4.45, "lower_mark_eV": -7.0, "upper_mark_eV": -1.6}, "O 2p": {"electrons_per_atom": 4.9, "centre_eV": -3.48, "lower_mark_eV": -6.6, "upper_mark_eV": -0.9}}, "states_at_the_fermi_level_per_eV_per_atom": 0.3, "mean_states_per_eV_per_atom_in_ranges_from_the_fermi_level": {"−1.5 to 0 eV": 0.7, "−0.3 to 0 eV": 0.48, "0 to 0.3 eV": 0.29, "0 to 1.5 eV": 0.074}, "shares_at_the_fermi_level_percent": {"O 2p": 60, "Pt 5d": 28, "Ni 3d": 8, "Ta 5d": 2, "the rest": 2}, "states_at_the_fermi_level_per_eV_per_atom_of_its_element": {"Ni 3d": 0.2, "Pt 5d": 0.76, "Ta 5d": 0.061, "O 2p": 0.27}}, "structure": {"cell": {"a": 4.648, "c": 9.18}, "sites": [["Ni", "2a", 0, 0, 0], ["Pt", "2a", 0, 0, 0.3341], ["Ta", "2a", 0, 0, 0.6715], ["O", "4c", 0.1909, 0.1909, 0.5028], ["O", "4c", 0.1956, 0.1956, 0.1711], ["O", "4c", 0.2032, 0.2032, 0.8279]], "relaxed_in": "r²SCAN+U (U = 2.4 eV on Ni)", "starting_structure": "a calculated one from the Alexandria database"}, "ground_state": {"method": "r²SCAN+U", "program": "our DFT code", "energy_above_hull_meV_per_atom": 51, "magnetic_order": "ferromagnetic"}, "notes_on_the_results": {"notes": ["Within 1.5 eV of the Fermi level the density of states, per eV and atom and averaged over about 0.1 eV, is highest (0.95) at −1.30 eV. Within 1.5 eV of the Fermi level it is lowest (0.000) at +1.20 eV.", "The remaining notes are on the crystal's structure and ground state.", "The electrons with a U may settle in several states, and this is the lowest that a search found in this cell.", "The crystal comes out as a metal with its U, which suits insulators: a U favours moments, and an order of charges or orbitals that would open a gap can be missed.", "Spin–orbit coupling takes the ground state's density of states at the Fermi level from 0.30 to 0.39 per eV per atom."]}, "run_times": {"this_property": ["Our DFT code, r²SCAN+U single point with density of states (18 atoms, 256 k-points, 1,372-point k-mesh for the density of states, spin-polarised): 89 s on 16 vCPUs (AMD EPYC)."]}}